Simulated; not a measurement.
{"formula": "LiScO2", "space_group": "I4_1/amd", "property": "point defect", "of": {"defect": "O vacancy"}, "method": {"name": "DD-RSH-CAM supercell at one k-point, with the atoms held where r²SCAN left them after a search in PBEsol, and corrected for its size", "program": "VASP 6.6.1, with our DFT code for the band gap and the permittivities, and pydefect 0.10.1 for the correction", "known_error": "Seven anion vacancies' levels were 0.2 eV from measured ones on average."}, "notes": ["Charges from +2 to 0 were calculated, in a supercell of 96 atoms whose images lie 10.0 Å apart. There, at one mean-value k-point, away from Γ, VASP relaxed six defect structures with PBEsol, and then, with r²SCAN, the best at each charge that the defect held. A relaxation stops, often at its first step in the second functional, once it is predicted to gain under 4 meV more in the first or 8 meV in the second, and that gain is counted. One that runs out of steps may have up to 50 meV left. The size correction (after Kumagai and Oba) uses a static permittivity of 17 to 35 by axis.", "In our tests on nine oxides of Zn, Cd or main-group metals, DD-RSH-CAM's gap was always wider than the measured one, by 0.7 eV on average. So this gap may be too wide, and levels may lie nearer one edge or both than is given.", "The remaining notes are on the crystal's structure and ground state.", "The gap in r²SCAN is typically 20 to 30% too narrow, by our tests."], "caution": "Some of these results are doubtful; see the notes after them.", "values": {"host_band_gap_eV": 7.45, "stable_charges": [2, 1, 0], "further_charges_may_be_stable": true, "transition_levels": [{"charges": "+2/+1", "above_valence_band_eV": 4.23, "below_conduction_band_eV": 3.22}, {"charges": "+1/0", "above_valence_band_eV": 5.21, "below_conduction_band_eV": 2.24}]}, "structure": {"origin_choice": 2, "cell": {"a": 4.18, "c": 9.277}, "sites": [["Li", "4a", 0, 0.75, 0.125], ["Sc", "4b", 0, 0.25, 0.375], ["O", "8e", 0, 0.25, 0.1461]], "relaxed_in": "r²SCAN", "starting_structure": "a calculated one from the Materials Project"}, "ground_state": {"method": "r²SCAN", "program": "our DFT code", "energy_above_hull_meV_per_atom": 0, "magnetic_order": "none"}, "notes_on_the_results": {"notes": ["VASP then ran DD-RSH-CAM on three of the defect's structures and on the perfect cell, with the atoms held. Those are the states that were stable in r²SCAN or might become so, and the hybrid hasn't tested any other charge. The valence-band top is the perfect cell's highest level, moved by r²SCAN's step from its k-point to the true top, and the gap of 7.5 eV is DD-RSH-CAM's by our DFT code. DD-RSH-CAM's share of exact exchange falls from 100% at short range to 25% at long range, which is the inverse of the crystal's electronic permittivity, and is half way between at 0.3 Å.", "As the Fermi level rises through the gap, the defect's charge goes from +2 to +1, then 0. (+2/+1) lies 4.23 eV above the valence-band top and 3.22 eV below the conduction-band bottom. (+1/0) lies 5.21 eV above the valence-band top and 2.24 eV below the conduction-band bottom. No negative state was found to be stable in the gap.", "Counting from the valence-band top, the study from r²SCAN's energies, in HSE06's gap of 5.8 eV, has (+2/+1) at 3.24 eV; (+1/0) at 4.28 eV. That puts (+2/+1) 2.52 eV and (+1/0) 1.47 eV below HSE06's conduction-band bottom.", "At a charge of +2, its 3 nearest Li (at first 2.10 to 2.52 Å away) move about 0.35 Å outwards, and its 3 nearest Sc (at first 2.11 Å away) move about 0.2 Å outwards. At a charge of +1, with one unpaired electron and 64% of the atoms' spin on three Sc, its 3 nearest Li (at first 2.10 to 2.52 Å away) move about 0.2 Å outwards, and its 3 nearest Sc (at first 2.11 Å away) move about 0.1 Å outwards. At a charge of 0, its 3 nearest Li (at first 2.10 to 2.52 Å away) move about 0.1 Å outwards, and its 3 nearest Sc (at first 2.11 Å away) move by under 0.05 Å on average.", "No run was made at a negative charge, since the search stops where PBEsol shows no level of the defect's own for more electrons, so such a state isn't ruled out.", "The remaining notes are on the crystal's structure and ground state.", "Learned potentials relaxed some other structures of this formula and put them higher, and DFT didn't calculate them, so one may still be lower."]}, "run_times": {"this_property": ["Our DFT code, r²SCAN DFPT permittivity and Born charges with their ground state (8 atoms, 128 k-points, further k-points of its own for the field's response): 12 s on 4 vCPUs (Intel Xeon Platinum 8259CL).", "Our DFT code, RPA@r²SCAN dielectric matrix at one q-point with its ground state (8 atoms, 9 k-points, 728 empty bands, 150 eV screening cutoff): 11 s on 4 vCPUs (Intel Xeon).", "Our DFT code, DD-RSH-CAM single point (8 atoms, 75 k-points): 11 s on 16 vCPUs (Intel Xeon).", "Our DFT code, DD-RSH-CAM's screened stand-in single point with band energies (8 atoms, 75 k-points, bands at 2 k-points): 22 s on 16 vCPUs (Intel Xeon).", "Our DFT code, r²SCAN single point (8 atoms, 128 k-points): 4 s on 4 vCPUs (Intel Xeon 6975P-C).", "Our DFT code, HSE06 single point with band energies (8 atoms, 75 k-points, bands at 2 k-points): 14 s on 16 vCPUs (Intel Xeon).", "Our DFT code, r²SCAN single point with band energies (8 atoms, 245 k-points, bands at 4 k-points): 10 s on 4 vCPUs (Intel Xeon).", "Our DFT code, r²SCAN DFPT Γ-point phonons, permittivity and Born charges with their ground state (8 atoms, 128 k-points, further k-points of its own for the field's response): 22 s on 4 vCPUs (AMD EPYC).", "pydefect, finite-size charge corrections, 8 runs: 2 to 4 s each on 4 vCPUs (AMD EPYC), summing to 22 s.", "Its runs, timed or not, include those on the perfect crystal, and the semilocal search for the defect's structures."]}}